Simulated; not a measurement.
{"formula": "Pd3PtAu4", "space_group": "I4/mmm", "property": "electric field gradients and quadrupole couplings", "method": {"name": "r²SCAN", "program": "our DFT code", "known_error": "These runs use's own PAW data, which differ from the ground state's."}, "notes": ["The gradients are for atoms at rest. Vzz is the tensor's principal value of largest size. A coupling is the size of eQVzz/h, for the isotope's tabulated quadrupole moment Q (Stone, IAEA, INDC(NDS)-0833, 2021). A site's number counts its element's sites in the structure's order.", "Spin–orbit coupling is left out, which can move the gradients at and beside Pt and Au. In our tests it moved some heavy elements' by next to nothing, and Bi's in Bi₂Se₃ by over half.", "We haven't compared a gradient at Pt with measurement, so the known error doesn't cover it."], "caution": "Some of these results are doubtful; see the notes after them.", "values": {"sites": {"Pd1": {"Vzz_1e21_V_per_m2": -3.35, "asymmetry": 0.0, "isotope": "105Pd", "quadrupole_coupling_size_MHz": 53.4, "highest_NQR_line_MHz": 16.0}, "Pd2": {"Vzz_1e21_V_per_m2": -2.57, "asymmetry": 0.0, "isotope": "105Pd", "quadrupole_coupling_size_MHz": 41.0, "highest_NQR_line_MHz": 12.3}, "Pt": {"Vzz_1e21_V_per_m2": -6.21, "asymmetry": 0.0}, "Au": {"Vzz_1e21_V_per_m2": 2.11, "asymmetry": 0.63, "Vzz_axis": "at right angles to c", "isotope": "197Au", "quadrupole_coupling_size_MHz": 27.9, "highest_NQR_line_MHz": 14.8}}}, "structure": {"cell": {"a": 4.01, "c": 16.112}, "sites": [["Pd", "2a", 0, 0, 0], ["Pd", "4e", 0, 0, 0.2503], ["Pt", "2b", 0, 0, 0.5], ["Au", "8g", 0, 0.5, 0.1255]], "relaxed_in": "r²SCAN", "starting_structure": "a calculated one from the Alexandria database"}, "ground_state": {"method": "r²SCAN", "program": "our DFT code", "energy_above_hull_meV_per_atom": 43, "magnetic_order": "none"}, "notes_on_the_results": {"notes": ["By Löwdin's projections in our DFT code, Au's d orbitals hold 9.72 electrons, and dxy + dx²−y² − (dxz + dyz)/2 − dz² is 0.00, with z along the axis of Vzz. These counts move charge from anions to cations, so they compare only between sites with like neighbours, and to about 0.03 electron. A positive imbalance makes Vzz more positive, but uneven p orbitals, which aren't counted, often outweigh it.", "The gradient at Pd1, Pd2 and Pt is what is left of large parts that cancel. In our repeats of gradients over 0.3 × 10²¹ V/m² that passed our other checks, our DFT code's and VASP's sizes differed by over a quarter at 3 of 36 sites of Pd.", "The gradient at Au is less sure than the known error says. Those of linear gold(I) were 11 to 38% too small, and those of square-planar gold(III) up to 1.9 mm/s off, most of all where the measured one is near zero.", "At Pd1, Pd2 and Pt, a coarser mesh of k-points may change the gradient by up to a quarter, or by 0.04 × 10²¹ V/m² where it is small."]}, "run_times": {"this_property": ["Our DFT code, r²SCAN single point with electric field gradients (8 atoms, 3,087 k-points): 48 s on 4 vCPUs (Intel Xeon).", "Our DFT code, r²SCAN single point with electric field gradients on a coarser k-mesh as a check (8 atoms, 1,600 k-points): 40 s on 4 vCPUs (Intel Xeon).", "Our DFT code, r²SCAN single point (8 atoms, 675 k-points): 18 s on 4 vCPUs (AMD EPYC).", "Together these used 7.1 vCPU-minutes."]}}